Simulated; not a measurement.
{"property": "hyperfine couplings of a paramagnetic defect, as ESR and ENDOR would see them", "host": "4H-SiC", "formula": "SiC", "defect": "a vacancy of Si next to an interstitial H", "symbol": "v_Si–H_i", "charge": -2, "spin_S": "1/2", "lies_on": "the quasi-cubic site of Si", "method": "Every coupling is calculated by DFT, and not measured, in the plane-wave PAW program VASP 6.6.1 (a patched build), with the tensors as in Szász, Hornos, Marsman and Gali (Phys. Rev. B 88, 075202). Each is under its method's name: the screened hybrid HSE06; DD-PBE0, an unscreened hybrid with a share of 1/ε∞ = 0.151 of exact exchange (with ε∞ from r²SCAN in our DFT code); the meta-GGA r²SCAN; or the GGA PBEsol. With less exact exchange a trapped carrier tends to spread further. The cell has 160 sites, on r²SCAN's lattice from our DFT code, with the Γ point alone, a cutoff of 400 eV and the PAW files C, H and Si_GW. The starting structure and the spin came from an earlier search over sites, shapes and spins, in r²SCAN and HSE06 in our DFT code. HSE06 relaxed it at that spin, aiming at forces under 0.05 eV/Å. Each method was then made self-consistent at that one structure and spin, from HSE06's orbitals. To show the one k-point's error, which is probably smaller in the hybrids, PBEsol was also run on a 2×2×2 Monkhorst–Pack mesh. The contact term includes VASP's perturbative term for the core's polarisation at C, which VASP finds with a GGA's potential in every method. It leaves out the frozen core's polarisation at Si. The calculation is scalar-relativistic, with no spin–orbit coupling, and so has no g shift and no orbital term. It has no vibrations either. Nuclear spins, moments and abundances are from EasySpin's table, after Stone (IAEA INDC(NDS)-0658 and 0650).", "lab_check": "For nuclei other than transition-metal guests' own, the method passed its check against 73 measured couplings of 45 centres: HSE06's median error in a coupling's size was 7%, with 65 within 30%. DD-PBE0's was 7%, r²SCAN's 10% and PBEsol's 19%. HSE06's median error in 16 measured quadrupole couplings' sizes was 8%, and 58 of 71 centres had the point group of their source's model. Signs weren't checked, and many of the measured values were read from abstracts or from others' tables. Another 8 measured centres have no finished calculation.", "known_error": "In tests in HSE06 on a few centres, the largest coupling of the atom with the most spin changed by up to 7% in a cell twice as large (5 centres, in SiC, AlN, Si₃N₄ and HfO₂), by up to 3% with a higher cutoff and finer grids (9 centres), and by under 1% when relaxed further (10). In the first two of those tests, weaker couplings changed by up to 11% and 6%. All of those were at the Γ point. For five more centres in smaller cells of InGaZnO₄, In₂O₃ and ZnO, three of them at a mean-value point, the higher cutoff and finer grids changed none by over 4%. In narrower gaps the spin reaches further, and the errors are larger: for Se⁺ in Si, in PBEsol, 512 sites on a mesh changed the nearest Si's coupling by about 20%, and a weaker one by over a factor of two. Each PAW file was tested on a few small radicals or free ions, against all-electron X2C in PySCF in the same functional, with the coupling's operator by our own code. Each isotope below has VASP's error in a for the worst test with s-like spin, and for the worst with pure p or d spin, whose a comes from polarisation alone, where there was such a test. Those errors are percentages of the all-electron HSE06 value, and a positive one lies on the side away from zero. With p or d spin, much of r²SCAN's and PBEsol's difference from HSE06 in a is this error in the core's treatment, so b and the atoms' spins compare the functionals more fairly. The field gradients weren't tested in that way. Quadrupole couplings of B, Zn, Ga, Ge and In may be somewhat off. Searching 61 defects again, with three times the random moves, found a lower state at 7 of their 183 stable charges (4%).", "definitions": "Couplings are for H = S·A·I, with the state's whole spin S, and include the sign of the isotope's magnetic moment. The isotropic part a is the contact term. The axial part b is half of the dipolar principal value of largest size, so an axial tensor has a + 2b along its axis and a − b across it. At g = 2, 28.0 MHz splits a line by 1 mT. Vzz is the electric field gradient's principal value of largest size, and η is |Vxx − Vyy|/|Vzz|. In the methods other than HSE06, b and Vzz are from the principal values whose axes lie nearest to HSE06's. An atom's spin is the net spin, in electrons, of all the space that is nearer to it than to any other atom, so a vacancy's is shared among its neighbours. The parts by angular momentum are those within its PAW sphere, which misses much of a diffuse orbital and can take in some of a neighbour's. Places are in Å from the defect's middle. They and the axes are in the Cartesian frame of the primitive cell below. A small v is a vacancy.", "structure_in_HSE06": {"in_words": "One H lies between the sites, with 1 C at 1.10 Å. A 4-fold site of Si is empty, 0.88 Å from the H.", "atoms_as_element_x_y_z_spin": ["H -0.36 0.22 -0.13 0.02", "C -1.26 0.71 -0.53 0.01", "C 0.35 -0.23 2.17 0.03", "C 2.03 0.74 -0.56 0.05", "C 0.36 -2.20 -0.57 0.68", "Si -1.18 2.44 0.13 0.00", "Si -2.73 -0.22 0.14 0.00", "Si -1.18 0.67 -2.39 0.00"]}, "spin_on_all_atoms_by_element": {"HSE06": {"C": 0.93, "H": 0.02, "Si": 0.05}, "DD-PBE0": {"C": 0.92, "H": 0.02, "Si": 0.06}, "r²SCAN": {"C": 0.94, "H": 0.02, "Si": 0.04}, "PBEsol": {"C": 0.9, "H": 0.02, "Si": 0.08}, "PBEsol on the mesh": {"C": 0.9, "H": 0.02, "Si": 0.08}}, "isotopes": {"¹H": {"I": "1/2", "γ/2π_MHz/T": 42.577, "natural_abundance_percent": 99.9885, "tests_on_radicals": {"with s-like spin": {"all_electron_a_in_HSE06_MHz": 1440, "VASP's_error_percent": {"HSE06": 0, "r²SCAN": 1, "PBEsol": 0}}}}, "¹³C": {"I": "1/2", "γ/2π_MHz/T": 10.708, "natural_abundance_percent": 1.07, "tests_on_radicals": {"with s-like spin": {"all_electron_a_in_HSE06_MHz": 288, "VASP's_error_percent": {"HSE06": 1, "r²SCAN": 9, "PBEsol": 5}}, "with pure p spin": {"all_electron_a_in_HSE06_MHz": 83.2, "VASP's_error_percent": {"HSE06": 5, "r²SCAN": 40, "PBEsol": 19}}, "VASP's_error_in_b_in_HSE06_percent": 3}}, "²⁹Si": {"I": "1/2", "γ/2π_MHz/T": -8.465, "natural_abundance_percent": 4.6832, "tests_on_radicals": {"with s-like spin": {"all_electron_a_in_HSE06_MHz": -416, "VASP's_error_percent": {"HSE06": 1, "r²SCAN": -5, "PBEsol": 2}}, "with pure p spin": {"all_electron_a_in_HSE06_MHz": -145, "VASP's_error_percent": {"HSE06": 3, "r²SCAN": -15, "PBEsol": 8}}, "VASP's_error_in_b_in_HSE06_percent": -1}}}, "about_the_shells": "No symmetry was imposed on the runs. The approximate point group has those of the crystal's operations that keep the nearby atoms within 0.07 Å (0.2 Å in a flexible network, if its bonds match), and the main spins and their couplings within 15%, in HSE06 or on a mesh if one was run. Spins and tensors are averaged over it, since the supercell and its k-point often have less symmetry than the defect. Where they split like nuclei by more than that, the group found is too low. A shell is the nuclei of one element that lie about as far from the defect's middle and whose principal values match within about 5% of the largest, by symmetry or by chance. Its values are their mean, and its place, neighbours and axis are those of one of them. Only the defect's own atoms, those with the most spin and the most strongly coupled are given, and none that lies nearly as close to the defect's image in the next cell. The values are for one frozen structure, whose spin can be gathered on fewer atoms than ESR finds. A real centre that hops or tunnels between like distortions shows their average, and one on another of the host's sites may differ.", "approximate_point_group": "C1", "shells": [{"nucleus": "¹H", "count": 1, "role": "the defect's own", "place_Å": "-0.36 0.22 -0.13", "from_the_nearest_atom_with_the_most_spin_Å": 2.56, "neighbours": "1 C at 1.10 Å", "spin_on_each_atom": {"HSE06": 0.019, "DD-PBE0": 0.019, "r²SCAN": 0.018, "PBEsol": 0.02, "PBEsol on the mesh": 0.021}, "spin_in_its_sphere_in_HSE06": {"s": 0.001}, "isotropic_a_MHz": {"HSE06": 2.12, "DD-PBE0": 1.75, "r²SCAN": 2.35, "PBEsol": 0.71, "PBEsol on the mesh": 0.13}, "axial_b_MHz": {"HSE06": 4.31, "DD-PBE0": 3.93, "r²SCAN": 3.97, "PBEsol": 2.96, "PBEsol on the mesh": 2.92}, "principal_values_in_HSE06_MHz": [10.7, -2.82, -1.57], "axis_of_b_in_HSE06": "-0.33 0.93 0.14"}, {"nucleus": "¹³C", "count": 1, "role": "the one with the most spin in HSE06", "place_Å": "0.36 -2.20 -0.57", "neighbours": "3 Si at 1.83 to 1.84 Å", "spin_on_each_atom": {"HSE06": 0.681, "DD-PBE0": 0.64, "r²SCAN": 0.656, "PBEsol": 0.529, "PBEsol on the mesh": 0.518}, "spin_in_its_sphere_in_HSE06": {"s": 0.027, "p": 0.341}, "isotropic_a_MHz": {"HSE06": 110, "DD-PBE0": 99.3, "r²SCAN": 152, "PBEsol": 76.5, "PBEsol on the mesh": 76.1}, "core's_part_of_a_in_HSE06_MHz": -68.7, "axial_b_MHz": {"HSE06": 60.0, "DD-PBE0": 57.2, "r²SCAN": 59.7, "PBEsol": 46.7, "PBEsol on the mesh": 45.7}, "principal_values_in_HSE06_MHz": [230, 50.3, 50.2], "axis_of_b_in_HSE06": "0.01 0.94 0.33"}, {"nucleus": "²⁹Si", "count": 1, "place_Å": "1.91 -2.87 0.14", "from_the_nearest_atom_with_the_most_spin_Å": 1.83, "neighbours": "4 C at 1.83 to 1.90 Å", "spin_on_each_atom": {"HSE06": 0.004, "DD-PBE0": 0.005, "r²SCAN": 0.001, "PBEsol": 0.006, "PBEsol on the mesh": 0.006}, "spin_in_its_sphere_in_HSE06": {"s": -0.004, "p": -0.009, "d": 0.01}, "isotropic_a_MHz": {"HSE06": 33.1, "DD-PBE0": 29.4, "r²SCAN": 31.9, "PBEsol": 22.0, "PBEsol on the mesh": 21.2}, "axial_b_MHz": {"HSE06": 0.62, "DD-PBE0": 0.48, "r²SCAN": 0.51, "PBEsol": 0.23, "PBEsol on the mesh": 0.27}, "principal_values_in_HSE06_MHz": [34.3, 32.7, 32.2], "axis_of_b_in_HSE06": "-0.43 0.90 0.03"}, {"nucleus": "²⁹Si", "count": 1, "place_Å": "-1.19 -2.88 0.15", "from_the_nearest_atom_with_the_most_spin_Å": 1.83, "neighbours": "4 C at 1.83 to 1.90 Å", "spin_on_each_atom": {"HSE06": 0.008, "DD-PBE0": 0.009, "r²SCAN": 0.005, "PBEsol": 0.012, "PBEsol on the mesh": 0.011}, "spin_in_its_sphere_in_HSE06": {"s": -0.004, "p": -0.008, "d": 0.011}, "isotropic_a_MHz": {"HSE06": 32.0, "DD-PBE0": 28.4, "r²SCAN": 31.0, "PBEsol": 21.3, "PBEsol on the mesh": 20.4}, "axial_b_MHz": {"HSE06": 0.89, "DD-PBE0": 0.76, "r²SCAN": 0.8, "PBEsol": 0.47, "PBEsol on the mesh": 0.46}, "principal_values_in_HSE06_MHz": [33.7, 31.4, 30.8], "axis_of_b_in_HSE06": "0.34 0.93 0.10"}, {"nucleus": "²⁹Si", "count": 1, "place_Å": "0.36 -1.99 -2.40", "from_the_nearest_atom_with_the_most_spin_Å": 1.84, "neighbours": "4 C at 1.84 to 1.90 Å", "spin_on_each_atom": {"HSE06": 0.014, "DD-PBE0": 0.015, "r²SCAN": 0.011, "PBEsol": 0.017, "PBEsol on the mesh": 0.016}, "spin_in_its_sphere_in_HSE06": {"s": -0.003, "p": -0.008, "d": 0.013}, "isotropic_a_MHz": {"HSE06": 31.2, "DD-PBE0": 27.8, "r²SCAN": 30.2, "PBEsol": 20.5, "PBEsol on the mesh": 20.0}, "axial_b_MHz": {"HSE06": 1.23, "DD-PBE0": 1.09, "r²SCAN": 1.23, "PBEsol": 0.78, "PBEsol on the mesh": 0.77}, "principal_values_in_HSE06_MHz": [33.7, 31.2, 28.9]}, {"nucleus": "¹³C", "count": 1, "place_Å": "-1.19 -4.67 -0.49", "from_the_nearest_atom_with_the_most_spin_Å": 2.91, "neighbours": "4 Si at 1.88 to 1.90 Å", "spin_on_each_atom": {"HSE06": 0.039, "DD-PBE0": 0.04, "r²SCAN": 0.04, "PBEsol": 0.041, "PBEsol on the mesh": 0.038}, "spin_in_its_sphere_in_HSE06": {"s": 0.003, "p": 0.021}, "isotropic_a_MHz": {"HSE06": 18.9, "DD-PBE0": 17.5, "r²SCAN": 20.6, "PBEsol": 14.9, "PBEsol on the mesh": 19.3}, "core's_part_of_a_in_HSE06_MHz": -4.07, "axial_b_MHz": {"HSE06": 4.21, "DD-PBE0": 4.28, "r²SCAN": 4.42, "PBEsol": 4.26, "PBEsol on the mesh": 3.86}, "principal_values_in_HSE06_MHz": [27.3, 14.8, 14.6], "axis_of_b_in_HSE06": "0.37 0.92 0.10"}, {"nucleus": "¹³C", "count": 1, "place_Å": "1.91 -4.67 -0.49", "from_the_nearest_atom_with_the_most_spin_Å": 2.91, "neighbours": "4 Si at 1.87 to 1.90 Å", "spin_on_each_atom": {"HSE06": 0.04, "DD-PBE0": 0.04, "r²SCAN": 0.04, "PBEsol": 0.039, "PBEsol on the mesh": 0.034}, "spin_in_its_sphere_in_HSE06": {"s": 0.003, "p": 0.022}, "isotropic_a_MHz": {"HSE06": 16.7, "DD-PBE0": 15.1, "r²SCAN": 18.5, "PBEsol": 11.9, "PBEsol on the mesh": 15.8}, "core's_part_of_a_in_HSE06_MHz": -4.41, "axial_b_MHz": {"HSE06": 4.42, "DD-PBE0": 4.43, "r²SCAN": 4.57, "PBEsol": 4.26, "PBEsol on the mesh": 3.52}, "principal_values_in_HSE06_MHz": [25.5, 12.3, 12.2], "axis_of_b_in_HSE06": "-0.32 0.95 0.05"}, {"nucleus": "¹³C", "count": 1, "place_Å": "2.03 0.74 -0.56", "from_the_nearest_atom_with_the_most_spin_Å": 3.39, "neighbours": "3 Si at 1.78 to 1.79 Å", "spin_on_each_atom": {"HSE06": 0.054, "DD-PBE0": 0.071, "r²SCAN": 0.072, "PBEsol": 0.125, "PBEsol on the mesh": 0.123}, "spin_in_its_sphere_in_HSE06": {"s": 0.003, "p": 0.029}, "isotropic_a_MHz": {"HSE06": 14.3, "DD-PBE0": 15.8, "r²SCAN": 19.9, "PBEsol": 21.6, "PBEsol on the mesh": 21.8}, "core's_part_of_a_in_HSE06_MHz": -5.73, "axial_b_MHz": {"HSE06": 5.34, "DD-PBE0": 6.87, "r²SCAN": 7.0, "PBEsol": 11.2, "PBEsol on the mesh": 11.0}, "principal_values_in_HSE06_MHz": [25.0, 9.0, 8.88], "axis_of_b_in_HSE06": "0.73 0.65 -0.22"}], "agreement_between_methods": {"about": "Each is against HSE06. The overlap is 1 − Σ|s − s′|/Σ(|s| + |s′|) over all atoms, and is 1 where their spins are the same. The counts and the mean are over the shells above that have a principal value of 5 MHz or more in HSE06, and the mean is of the changes' sizes, in the principal value whose axis lies nearest to that of HSE06's largest.", "DD-PBE0": {"overlap_of_the_atoms'_spins": 0.96, "shells_with_the_same_sign_of_a": "8 of 8", "same_strongest_shell": true, "mean_change_in_the_largest_principal_value_percent": 10}, "r²SCAN": {"overlap_of_the_atoms'_spins": 0.96, "shells_with_the_same_sign_of_a": "8 of 8", "same_strongest_shell": true, "mean_change_in_the_largest_principal_value_percent": 11}, "PBEsol": {"overlap_of_the_atoms'_spins": 0.85, "shells_with_the_same_sign_of_a": "8 of 8", "same_strongest_shell": true, "mean_change_in_the_largest_principal_value_percent": 35}}, "host_crystal": {"space_group": "P6_3mc", "primitive_cell_Å": ["3.0779 0.0000 0.0000", "-1.5390 2.6655 0.0000", "0.0000 0.0000 10.0772"], "supercell_matrix": [[0, 4, 0], [2, -1, -1], [-5, -2, 0]], "nearest_image_Å": 12.3}, "run_times": ["a rough start in PBEsol or PBEsol+U, an HSE06 relaxation, and the couplings in HSE06 and then in the three other methods, and in PBEsol on a mesh, in VASP (160 atoms): 2,856 s on 16 vCPUs (AMD EPYC)."]}